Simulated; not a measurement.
{"formula": "Al2BiSb", "space_group": "I-42d", "property": "point defect", "of": {"defect": "Sb vacancy"}, "method": {"name": "HSE06 supercell at one k-point, with the atoms held where r²SCAN+rVV10 left them after a search in PBEsol, and corrected for its size", "program": "VASP 6.6.1, with our DFT code for the band gap and the permittivities, and pydefect 0.10.1 for the correction", "known_error": "Seven anion vacancies' levels were 0.5 eV from measured ones on average."}, "notes": ["Charges from +3 to −3 were calculated, in a supercell of 48 atoms whose images lie 11.7 Å apart. There, at one mean-value k-point, away from Γ, VASP relaxed 19 defect structures with PBEsol, and then, with r²SCAN+rVV10, the best at each charge that the defect held. A relaxation stops, often at its first step in the second functional, once it is predicted to gain under 4 meV more in the first or 8 meV in the second, and that gain is counted. One that runs out of steps may have up to 50 meV left. The size correction (after Kumagai and Oba) uses a static permittivity of 13.4.", "Only the nearest neighbours are listed, so longer bonds may be left out.", "The remaining notes are on the crystal's structure and ground state.", "The ground state's two gaps alone don't show whether spin–orbit coupling has inverted the bands.", "Without spin–orbit coupling, the gap in r²SCAN+rVV10 of a compound of Pb, Bi or Po can be far wider than the real one, as it is in PbTe and Bi₂Te₃.", "With spin–orbit coupling a gap in r²SCAN+rVV10 is usually too narrow, unless the bands are inverted, so it needn't be nearer the real one than the gap without."], "caution": "Some of these results are doubtful; see the notes after them.", "values": {"host_band_gap_eV": 1.26, "stable_charges": [1, -1, -3], "further_charges_may_be_stable": true, "transition_levels": [{"charges": "+1/-1", "above_valence_band_eV": 0.48, "below_conduction_band_eV": 0.78}, {"charges": "-1/-3", "above_valence_band_eV": 1.22, "below_conduction_band_eV": 0.04}]}, "structure": {"cell": {"a": 6.247, "c": 12.489}, "sites": [["Al", "8d", 0.2591, 0.25, 0.125], ["Bi", "4a", 0, 0, 0], ["Sb", "4b", 0, 0, 0.5]], "relaxed_in": "r²SCAN+rVV10", "starting_structure": "a calculated one from the Alexandria database"}, "ground_state": {"method": "r²SCAN+rVV10", "program": "our DFT code", "energy_above_hull_meV_per_atom": 14, "magnetic_order": "none"}, "notes_on_the_results": {"notes": ["VASP then ran HSE06 on six of the defect's structures and on the perfect cell, with the atoms held. Those are the states that were stable in r²SCAN or might become so, and the hybrid hasn't tested any other charge. The valence-band top is the perfect cell's highest level, moved by r²SCAN's step from its k-point to the true top, and the gap of 1.3 eV is HSE06's by our DFT code. These values leave out spin–orbit coupling, which narrows the ground state's gap by 0.39 eV.", "As the Fermi level rises through the gap, the defect's charge goes from +1 to −1, then −3. (+1/−1) lies 0.48 eV above the valence-band top and 0.78 eV below the conduction-band bottom. It takes more than one electron at once (negative U), and there the charge 0 lies 0.20 eV higher. (−1/−3) lies 1.22 eV above the valence-band top and 0.04 eV below the conduction-band bottom. It takes more than one electron at once, but there the charge −2 lies 0.08 eV higher, so near that a negative U isn't shown.", "Counting from the valence-band top, the study from r²SCAN+rVV10's energies, in the same gap, has (+1/−1) at 0.39 eV; (−1/−2) at 1.08 eV; (−2/−3) at 1.15 eV.", "At a charge of +1, its 4 nearest Al (at first 2.67 Å away) move by up to 0.3 Å outwards and 0.6 Å inwards. At a charge of −1, its 4 nearest Al (at first 2.67 Å away) move about 0.5 Å inwards. At a charge of −3, one Al atom nearby moves 1.1 Å towards the site, and then has 3 Al at 2.72 to 3.16 Å, 1 Sb at 2.82 Å and 2 Bi at 3.12 Å, while 3 other Al atoms move 0.8 Å towards the site.", "That near the conduction-band bottom, and at so high a charge, (−1/−3) may not lie in the gap at all, given the error of the correction for the cell's size."]}, "run_times": {"this_property": ["Our DFT code, r²SCAN single point, 2 runs (8 atoms): 5 s (36 k-points) and 8 s (147 k-points) on 4 vCPUs (AMD EPYC).", "Our DFT code, r²SCAN single point with band energies, 2 runs (8 atoms, 36 k-points): 6 s (bands at 14 k-points) and 10 s (bands at 49 k-points) on 4 vCPUs (AMD EPYC).", "Our DFT code, HSE06 single point with band energies (8 atoms, 75 k-points, bands at 3 k-points): 60 s on 16 vCPUs (AMD EPYC).", "Our DFT code, r²SCAN single point with band energies (8 atoms, 75 k-points, bands at 4 k-points): 6 s on 4 vCPUs (AMD EPYC).", "Our DFT code, r²SCAN DFPT Γ-point phonons, permittivity and Born charges with their ground state (8 atoms, 5×5×5 k-mesh, 9×9×9 k-mesh for the density and further k-points of its own for the field's response): 75 s on 16 vCPUs (AMD EPYC).", "pydefect, finite-size charge corrections, 27 runs: 2 to 4 s each on 4 vCPUs, summing to 65 s.", "Its runs, timed or not, include those on the perfect crystal, and the semilocal search for the defect's structures."]}}